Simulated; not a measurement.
{"property": "core-level binding energies and their shifts (XPS)", "surface": "bare Si(100), with buckled dimers (p(2×2))", "species": "Ti(OMe)4 (tetramethoxotitanium), adsorbed whole. 2 of its O are each bonded to 1 Si of the surface; its Ti is bonded to 2 Si of the surface.", "structure_from": "r²SCAN+rVV10 in our DFT code relaxed it, after a search with a learned potential. It's the lowest structure found in which the adsorbate stays whole, and its reactions, which may lead lower, weren't searched for. In that functional it lies at -2.82 eV from the clean slab and the free adsorbate.", "series": ["Core levels after adsorption of compounds of Ti on bare Si(100), with buckled dimers (p(2×2)), changing the ligands", "Core levels after adsorption of Ti(OMe)4 on Si(100), changing how the surface is ended"], "slab": "The slab was cut from the bulk crystal, with 7 atomic layers and an H-capped back. The lowest 2 layers and their H are held. Here its cell has 56 Si, 28 H, Ti, 4 C and 4 O in all, on 1.18 nm², which makes 0.85 of the added species per nm². The p(2×2) buckling stands in for the real face's closely related c(4×2).", "definition": "A binding energy is the energy that takes one electron out of that atom's core shell, with the other electrons relaxed and the nuclei held, as in the main line of an X-ray photoelectron spectrum (XPS). It counts from the clean face's vacuum level, with the substrate's own lines held where they are on the clean face, as spectra are aligned in practice. A measured spectrum counts from the sample's Fermi level, and so lies several eV lower, so it's the distances between the lines here, the substrate's included, that compare with one. A shift is this line less the other, so that a positive one is a higher binding energy. Its initial-state part is the change in the depth of the shell's Kohn–Sham level without a hole, and its final-state part is the rest, which is negative where the hole is better screened. Satellites, multiplets and vibrations are left out.", "method": "Plane-wave PAW DFT in VASP 6.6.1, in r²SCAN, HSE06 and PBEsol, all on that one structure, with a cutoff of 450 eV, real-space projectors, Gaussian smearing of 0.05 eV, a shifted 2×2 mesh, and the Coulomb kernel cut off across the vacuum. The PAW files are Si_GW, H, Ti_sv, C and O. Each energy is the difference of two self-consistent total energies, with and without the hole (ΔSCF). The hole is spherical and has no spin, and the rest of the core is frozen. The runs have no spin. The electron leaves the slab. Our own classical correction turns the thin slab, with a hole in every cell, into a thick solid with one hole. It treats the hole as a charge in a layered dielectric (after Komsa and Pasquarello, Phys. Rev. Lett. 110, 095505, 2013), whose permittivity is the slab's own answer to a field in r²SCAN. With a hole the bands' fillings are held, with few or no empty bands, so VASP's warnings of too few bands and of their order are expected. The energy is minimised until a step gains under 3 meV, or for at most 16 steps (twice, if those still gain over 30), in PBEsol from the ground state's orbitals, and then in each other functional from the last one's. That aims at the state which grows out of the ground state, though where the hole pulls an empty level down, electrons can drift into it. HSE06 took one point of that mesh, plus r²SCAN's change from there to the whole mesh. Charges are Bader's, from critic2, and count the hole's own. They're only a rough guide to a shift, since a hole makes its atom's basin swell, and the border between two atoms of one element moves easily. So a species' gain of Bader electrons overstates what the hole draws from the slab, most of all where its atom is bonded to the surface. A bond here is a distance within about 0.4 Å of the sum of two covalent radii.", "scale": "The calculation gives only differences, so each functional is made to match one measured line of each element, which no shift depends on: Ti 2p3/2 at 453.8 eV from the Fermi level in titanium (as given by the X-Ray Data Booklet), with HSE06 made to match r²SCAN on TiCl4 gas instead; O 1s at 539.9 eV in H2O gas (as given by Ozaki et al., 2016); C 1s at 290.84 eV in CH4 gas (as given by Wang and Chong, 2025); Si 2p3/2 at 107.1 eV in SiH4 gas (our estimate from the 107.3 eV that Ozaki et al., 2016 give for Si 2p, which we take for the doublet's centre). ", "known_errors": "Our lab check was on bare and ended faces of Si, Ge, diamond and SiC, small organic molecules on Si and Ge, and bare III–V faces. r²SCAN missed 31 measured shifts between two lines of one element in one sample by 0.12 eV on average, or 25% of their mean size (HSE06 by 0.12 eV and PBEsol by 0.14 eV), and by 0.6 at most, and had the right sign in 24 of the 25 of 0.2 eV or more. It missed 6 distances between lines of unlike elements by 0.17 eV on average, or 0.06% (HSE06 by 0.16 eV and PBEsol by 0.24 eV), and by 0.3 at most. In a change of those from one species or surface to another it missed by 0.23 eV, or 25% of the changes' mean size. That met our own marks. It had no case like this one, with such a species on this sort of substrate, so these values' errors may be larger. A transition metal's own line in a compound is less sure: r²SCAN missed 6 measured shifts of Ti, Cr, Fe and Co between gases by 0.45 eV on average, or 18% (HSE06 by 0.30 eV). The scale of Ti is set in a metallic crystal, and carries over to other materials less well. On such scales r²SCAN's binding energies of gases were off from measurements by -0.1 to +0.1 eV for Sn, -1.2 to -0.3 eV for Ti, -1.1 to -0.3 eV for Cr, +0.3 to +0.4 eV for Fe and +0.2 to +0.9 eV for Co (at most 0.3%), and no other element was tested. A distance between such a line and another element's has that error too, and shifts between like compounds should be surer. On the molecules by which we chose the PAW files, r²SCAN's shifts differed on average from those of all-electron PySCF, whose whole core relaxes, by 0.09 eV for Ti (3%; 3 molecules; 0.10 eV in the final-state part alone), 0.03 eV for O (2%; 8 molecules; 0.05 eV in the final-state part alone), 0.05 eV for C (1%; 10 molecules; 0.03 eV in the final-state part alone) and 0.18 eV for Si (7%; 6 molecules; 0.11 eV in the final-state part alone). In tests on a few insulators and semiconductors, a line moved by 0.03 eV on average and 0.16 at most with the holes twice as far apart, at the same coverage (21 holes, in PBEsol); by 0.03 eV on average and 0.10 at most with a thicker slab (9 holes, in PBEsol); by 0.01 eV on average and 0.08 at most with a finer k-mesh (15 holes, in PBEsol); by 0.03 eV on average and 0.13 at most with a cutoff of 600 eV and exact projectors (9 holes, in r²SCAN). No shift of a surface species from a free molecule was checked against measurements, and such a one also has the error of the face's vacuum level. The lines are for this coverage, and include the field of the species in the other cells. In three PBEsol tests outside metals, a quarter of the coverage moved a line by 0.14 to 0.37 eV, or 14 to 27% of the species' change to the vacuum level. A line also depends on its structure: bonds 0.02 Å shorter moved one molecule's Hf 4f by 0.22 eV.", "substrate": {"about": "Its own lines are of a hole on one atom near the clean slab's middle, which is only 4 Å under its outermost atoms, moved by their initial-state shifts to the mean of that element's atoms there.", "binding_energy_eV": {"Si 2p3/2": {"r²SCAN": 104.24, "HSE06": 104.29, "PBEsol": 104.34}}, "standard_deviation_of_those_atoms'_levels_in_r²SCAN_eV": {"Si": 0.17}, "electronic_permittivity_in_the_slab's_middle_in_r²SCAN": 12.8, "change_of_the_vacuum_level_from_the_clean_face's_in_r²SCAN_eV": -1.32}, "lines": [{"line": "Ti 2p3/2", "atom": "Ti1", "which_is": "Ti in Ti(OMe)4, bonded to 4 O, and to 2 Si of the surface", "atoms_like_it_with_itself": 1, "bond_lengths_ang": {"O": [1.78, 1.78, 2.08, 2.09], "surface Si": [2.91, 3.08]}, "height_over_the_clean_face's_outermost_heavy_atom_ang": 1.9, "doubt": "Its energy was slow to settle, probably as electrons drifted into a level that the hole pulls down. So every functional's value may include some or all of that transfer, and a measured line may be split, or lie higher. ", "binding_energy_eV": {"r²SCAN": 461.85, "HSE06": 461.88, "PBEsol": 461.55}, "shifts": [{"from": "free Ti(OMe)4's Ti bonded to 4 O", "eV": {"r²SCAN": -0.8, "HSE06": -0.95, "PBEsol": -0.76}, "initial-state_part_in_r²SCAN_eV": 2.42, "final-state_part_in_r²SCAN_eV": -3.22}], "in_r²SCAN": {"bader_charge_without_and_with_the_hole_e": [2.11, 1.77], "species'_gain_of_bader_electrons_with_the_hole": 0.86, "correction_for_the_hole's_images_already_included_eV": 2.53}}, {"line": "O 1s", "atom": "O2", "which_is": "O in Ti(OMe)4, bonded to C and Ti, and to Si of the surface", "atoms_like_it_with_itself": 2, "bond_lengths_ang": {"C": [1.44], "Ti": [2.09], "surface Si": [1.78]}, "height_over_the_clean_face's_outermost_heavy_atom_ang": 1.2, "binding_energy_eV": {"r²SCAN": 537.95, "HSE06": 537.94, "PBEsol": 537.94}, "shifts": [{"from": "free Ti(OMe)4's O bonded to C and Ti", "eV": {"r²SCAN": 1.06, "HSE06": 1.02, "PBEsol": 0.94}, "initial-state_part_in_r²SCAN_eV": 2.87, "final-state_part_in_r²SCAN_eV": -1.81}], "in_r²SCAN": {"bader_charge_without_and_with_the_hole_e": [-1.37, -0.83], "species'_gain_of_bader_electrons_with_the_hole": 0.23, "correction_for_the_hole's_images_already_included_eV": 2.63}}, {"line": "C 1s", "atom": "C3", "which_is": "C in Ti(OMe)4, bonded to 3 H and O", "atoms_like_it_with_itself": 4, "bond_lengths_ang": {"H": [1.09, 1.09, 1.09], "O": [1.4]}, "height_over_the_clean_face's_outermost_heavy_atom_ang": 3.3, "doubt": "Its energy was slow to settle, probably as electrons drifted into a level that the hole pulls down. So every functional's value may include some or all of that transfer, and a measured line may be split, or lie higher. ", "binding_energy_eV": {"r²SCAN": 291.88, "HSE06": 291.91, "PBEsol": 291.75}, "shifts": [{"from": "free Ti(OMe)4's C bonded to 3 H and O", "eV": {"r²SCAN": -0.07, "HSE06": -0.08, "PBEsol": -0.15}, "initial-state_part_in_r²SCAN_eV": 1.54, "final-state_part_in_r²SCAN_eV": -1.61}], "in_r²SCAN": {"bader_charge_without_and_with_the_hole_e": [0.53, -0.55], "species'_gain_of_bader_electrons_with_the_hole": 0.31, "range_of_the_like_atoms'_initial-state_shifts_from_this_one_eV": [-0.07, 0.18], "correction_for_the_hole's_images_already_included_eV": 3.04}}, {"line": "O 1s", "atom": "O4", "which_is": "O in Ti(OMe)4, bonded to C and Ti", "atoms_like_it_with_itself": 2, "bond_lengths_ang": {"C": [1.4], "Ti": [1.78]}, "height_over_the_clean_face's_outermost_heavy_atom_ang": 3.0, "doubt": "Its energy was slow to settle, probably as electrons drifted into a level that the hole pulls down. So every functional's value may include some or all of that transfer, and a measured line may be split, or lie higher. ", "binding_energy_eV": {"r²SCAN": 536.76, "HSE06": 536.73, "PBEsol": 536.83}, "shifts": [{"from": "free Ti(OMe)4's O bonded to C and Ti", "eV": {"r²SCAN": -0.14, "HSE06": -0.18, "PBEsol": -0.17}, "initial-state_part_in_r²SCAN_eV": 1.93, "final-state_part_in_r²SCAN_eV": -2.07}], "in_r²SCAN": {"bader_charge_without_and_with_the_hole_e": [-1.11, -0.69], "species'_gain_of_bader_electrons_with_the_hole": 0.42, "range_of_the_like_atoms'_initial-state_shifts_from_this_one_eV": [0.0, 0.06], "correction_for_the_hole's_images_already_included_eV": 2.88}}, {"line": "Si 2p3/2", "atom": "Si5", "which_is": "surface Si bonded to 3 Si, and to Ti of the species", "atoms_like_it_with_itself": 2, "bond_lengths_ang": {"Si": [2.35, 2.37, 2.38], "species Ti": [3.08]}, "height_over_the_clean_face's_outermost_heavy_atom_ang": -0.1, "binding_energy_eV": {"r²SCAN": 103.62, "HSE06": 103.7, "PBEsol": 103.82}, "shifts": [{"from": "the substrate's own line", "eV": {"r²SCAN": -0.62, "HSE06": -0.59, "PBEsol": -0.52}, "initial-state_part_in_r²SCAN_eV": -0.56, "final-state_part_in_r²SCAN_eV": -0.06}], "in_r²SCAN": {"bader_charge_without_and_with_the_hole_e": [0.02, -1.24], "correction_for_the_hole's_images_already_included_eV": 2.44}}, {"line": "Si 2p3/2", "atom": "Si6", "which_is": "surface Si bonded to 3 Si, and to O of the species", "atoms_like_it_with_itself": 2, "bond_lengths_ang": {"Si": [2.34, 2.37, 2.38], "species O": [1.78]}, "height_over_the_clean_face's_outermost_heavy_atom_ang": -0.5, "binding_energy_eV": {"r²SCAN": 105.06, "HSE06": 105.13, "PBEsol": 105.08}, "shifts": [{"from": "the substrate's own line", "eV": {"r²SCAN": 0.82, "HSE06": 0.84, "PBEsol": 0.74}, "initial-state_part_in_r²SCAN_eV": 0.65, "final-state_part_in_r²SCAN_eV": 0.17}], "in_r²SCAN": {"bader_charge_without_and_with_the_hole_e": [0.38, -0.45], "correction_for_the_hole's_images_already_included_eV": 2.44}}], "agreement_of_the_functionals": {"shifts_whose_sign_they_agree_on": 5, "shifts_whose_sign_they_disagree_on": 0, "other_shifts_within_0.1_eV_of_zero_in_one_or_more": 1, "their_mean_span": "0.10 eV, or 18% of the shifts' mean size"}, "clean_face's_top_atoms'_binding_energies_in_r²SCAN_eV": ["Si bonded to 3 Si, 0.0 Å deep: 103.74", "Si bonded to 4 Si, 1.5 Å deep: 104.27", "Si bonded to 3 Si, 0.7 Å deep: 104.46"], "structure": {"about": "In Å, with z along the outward normal. The atoms with lines are numbered, and the rest of the species and the slab's nearest atoms follow.", "cell_ang": [[10.872, 0.0, 0.0], [0.0, 10.872, 0.0], [0.0, 0.0, 24.0]], "atoms": ["Ti1 0.00 0.00 0.00", "O2 0.10 -1.98 -0.64", "C3 -2.73 0.25 1.39", "O4 1.35 -0.16 1.15", "Si5 2.30 0.31 -2.02", "Si6 -0.41 -2.06 -2.34", "C -0.97 2.92 -0.29", "O 0.06 1.97 -0.65", "H -1.14 2.85 0.78", "H -0.63 3.93 -0.55", "H -1.89 2.70 -0.83", "C 1.13 -2.90 -0.19", "H 0.88 -3.90 -0.54", "H 1.16 -2.87 0.90", "H 2.10 -2.60 -0.60", "C 2.67 -0.34 1.57", "H 2.74 -1.27 2.15", "H 2.97 0.49 2.21", "H 3.33 -0.40 0.70", "O -1.36 0.16 1.13", "H -2.89 0.46 2.45", "H -3.22 -0.69 1.12", "H -3.18 1.05 0.79", "Si 0.68 2.03 -2.32", "Si 1.43 -1.26 -3.54", "Si 4.03 1.32 -3.30", "Si -2.00 -0.33 -2.08", "Si -1.34 -4.04 -3.27", "Si -1.14 1.26 -3.57", "Si -2.55 -2.71 -4.82", "Si -3.05 -5.00 -1.91", "Si 0.15 -0.01 -5.02", "Si 3.32 4.99 -1.91", "Si 1.61 4.02 -3.26", "Si -3.78 -1.33 -3.30", "Si -3.96 -6.67 -3.35"]}, "run_times": ["the ground state of a slab in VASP, in PBEsol and then r²SCAN, with its answer to a field (93 atoms): 771 s on 16 vCPUs (AMD EPYC).", "the ground state of a slab in VASP, in PBEsol and then r²SCAN and then HSE06 (93 atoms): 647 s on 16 vCPUs (AMD EPYC).", "a core hole of a slab in VASP, in PBEsol and then r²SCAN, 6 runs (93 atoms): 329 to 458 s each on 16 vCPUs (AMD EPYC).", "a core hole of a slab in VASP, in PBEsol and then r²SCAN and then HSE06, 6 runs (93 atoms): 474 to 615 s each on 16 vCPUs (AMD EPYC, Intel Xeon)."]}